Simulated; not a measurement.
{"formula": "Sr2CoSbO6", "space_group": "I4/mmm", "property": "relaxed structure and formation energy", "method": {"name": "r²SCAN+U (U = 2.3 eV on Co)", "program": "dft", "known_error": "On oxides and halides with a U in our tests, it missed measured formation enthalpies by 0.03 eV per atom and volumes by 1% on average. Its competing phases and elements may have used any of our builds. Put on one zero, their energies agreed within 0.13 meV per atom in nine of ten, but about one magnetic run in fifty ended in another state."}, "notes": ["A learned potential took the relaxation's first steps, and DFT finished it. No distortion of lower symmetry was looked for, except any that an order of spins or orbitals brings, so the crystal may be unstable against one.", "The values with spin–orbit coupling rest on a further run, with no atom moved and the spins started along c. All the others leave it out.", "The hull is built from a list of measured and predicted phases of these elements, in the same method. Most of those were relaxed by a learned potential and then loosely by DFT, which in a few left the potential's cell as it was.", "The energies of the metals with a U, and of O₂, F₂ and Cl₂, each have a shift that is fitted to measured formation enthalpies.", "A label such as O1 counts that element's sites, in the structure's order.", "The formation energy is relative to fcc Sr (ferromagnetic in r²SCAN, unlike the real metal; the moments lower that metal by about 8 meV per Sr atom), Co's fitted energy, rhombohedral Sb and O₂'s fitted energy.", "The relaxed crystal is itself among the listed phases, one from the Materials Project.", "Its gap is called direct or indirect in the zone of the magnetic cell, which is twice as large as the crystal's primitive cell and folds its bands.", "In our tests on oxides, the gap in r²SCAN with a U missed measured ones by 0.5 eV on average, and was about as often too wide as too narrow.", "r²SCAN+U can choose the wrong magnetic order, or give one to a crystal that really has none.", "With a U, an order of the d orbitals can distort a crystal far more than it really does."], "caution": "Some of these results are doubtful; see the notes after them.", "structure": {"cell": {"a": 5.66, "c": 7.743}, "sites": [["Sr", "4d", 0, 0.5, 0.25], ["Co", "2a", 0, 0, 0], ["Sb", "2b", 0, 0, 0.5], ["O", "4e", 0, 0, 0.2435], ["O", "8h", 0.2551, 0.2551, 0]], "relaxed_in": "r²SCAN+U (U = 2.3 eV on Co)", "before_relaxation": {"source": "a calculated one from the Open Quantum Materials Database", "space_group": "Fm-3m", "cell": {"a": 7.912}, "sites": [["Sr", "8c", 0.25, 0.25, 0.25], ["Co", "4a", 0, 0, 0], ["Sb", "4b", 0.5, 0.5, 0.5], ["O", "24e", 0.25, 0, 0]]}}, "values": {"formation_energy_eV_per_atom": -2.281, "energy_above_hull_meV_per_atom": 12, "band_gap_eV": 1.57, "gap_is_direct": false, "least_direct_gap_eV": 1.7, "density_g_per_cm3": 6.05, "volume_Å3_per_atom": 12.4, "magnetic_order": "antiferromagnetic", "kind_of_order_is_decided_in_this_method": false, "net_moment_μB_per_formula_unit": 0.0, "formation_energy_with_spin_orbit_eV_per_atom": -2.277, "band_gap_with_spin_orbit_eV": 1.55, "dimensions_of_bonding": 3, "is_polar": false, "nearest_neighbours_Å": {"Co–O": 1.89, "Sb–O": 1.96, "Sr–O": 2.78}, "neighbours": {"Sr": "12 O (8 at 2.78 and 4 at 2.83 Å) [SrO₁₂ cuboctahedron]", "Co": "6 O (2 at 1.89 and 4 at 2.04 Å) [CoO₆ octahedron]", "Sb": "6 O (4 at 1.96 and 2 at 1.99 Å) [SbO₆ octahedron]", "O1": "1 Co at 1.89 Å, 1 Sb at 1.99 Å (Co–O–Sb 180°) and 4 Sr at 2.83 Å", "O2": "1 Sb at 1.96 Å, 1 Co at 2.04 Å (Sb–O–Co 180°) and 4 Sr at 2.78 Å"}, "shortest_distances_of_other_pairs_Å": {"Sr–Co": 3.43, "Sr–Sb": 3.43, "Sr–Sr": 3.87, "Co–Sb": 3.87}, "lowest_mixture_of_other_formulas": [{"formula": "Sr2Sb2O7", "space_group": "Imma", "share_of_atoms": 0.412, "formation_energy_eV_per_atom": -2.429, "structure_is_from": "the Materials Project"}, {"formula": "SrCo2O4", "space_group": "Pmmn", "share_of_atoms": 0.35, "formation_energy_eV_per_atom": -1.83, "structure_is_by_analogy": true}, {"formula": "Sr6Sb2O11", "space_group": "P1", "share_of_atoms": 0.237, "formation_energy_eV_per_atom": -2.74, "structure_is_by_analogy": true}], "energy_above_that_mixture_meV_per_atom": 12}, "notes_on_the_results": {"notes": ["The crystal's relaxation began in space group Fm-3m with 10 atoms in the primitive cell, and didn't keep that symmetry.", "Through its 12 O, Sr shares faces with 6 Sr, 4 Co and 4 Sb, and corners with 12 Sr. Through its 6 O, Co shares faces with 8 Sr, and corners with 6 Sb. Through its 6 O, Sb shares faces with 8 Sr, and corners with 6 Co.", "Another structure of this formula, one from the Materials Project in space group C2/m, lies 7 meV per atom below the crystal. That structure has a formation energy of −2.288 eV per atom and 12.4 Å³ per atom, and is listed with 40 atoms in its primitive cell. On its own mesh of k-points, that structure's gap is 1.6 eV in r²SCAN+U (a full calculation may find another magnetic order, and a gap that differs by about 1 eV).", "Occupations of the d shells' natural orbitals, out of 1 for each spin, with U = 2.3 eV on Co: Co, majority 1.00 × 3, 0.99, 0.98 and minority 1.00, 0.36, 0.19, 0.17 × 2.", "The electrons with a U may settle in several states, and this is the lowest that a search found in this cell. The orbitals with a U have less symmetry than the starting structure, and the atoms were free to follow."]}, "run_times": {"relaxation_and_ground_state": ["The learned potential PET-OMat, first guess at the structure, which DFT may not use (10 atoms): 12 s on 4 vCPUs (AMD EPYC).", "r²SCAN+U single point (10 atoms, 4×4×4 k-mesh, spin-polarised): 10 s on 4 vCPUs (AMD EPYC).", "r²SCAN+U search for the lowest filling of the orbitals, 3 runs (spin-polarised, light settings): from 6 s (20 atoms, 18 k-points) to 94 s (10 atoms, 3×3×3 k-mesh) on 4 vCPUs (AMD EPYC), summing to 1.9 min.", "r²SCAN+U single point, 16 runs: from 5 s (10 atoms, 4×4×4 k-mesh, spin-polarised) to 16 s (10 atoms, 7×7×7 k-mesh, spin-polarised) on 4 vCPUs (AMD EPYC), summing to 2.7 min.", "r²SCAN+U single point, 2 runs (20 atoms, spin-polarised): 7 s (150 k-points) and 11 s (108 k-points, light settings) on 16 vCPUs (AMD EPYC).", "r²SCAN+U relaxation, 2 runs (10 atoms): 10 s (144 k-points, 6 steps) and 17 s (6×6×6 k-mesh, spin-polarised, 5 steps) on 4 vCPUs (AMD EPYC).", "r²SCAN+U relaxation, 3 runs (spin-polarised): from 8 s (10 atoms, 144 k-points, 5 steps) to 14 s (10 atoms, 144 k-points, 7 steps) on 16 vCPUs (AMD EPYC), summing to 32 s.", "r²SCAN+U single point with band energies, 3 runs (20 atoms, 150 k-points, spin-polarised): from 11 s (bands at 7 k-points) to 15 s (bands at 14 k-points) on 16 vCPUs (AMD EPYC), summing to 39 s.", "r²SCAN+U single point with band energies (20 atoms, 36 k-points, bands at 11 k-points, spin-polarised): 16 s on 4 vCPUs (AMD EPYC).", "r²SCAN+U+SOC single point with band energies (20 atoms, 36 k-points, bands at 11 k-points): 19 s on 16 vCPUs (AMD EPYC).", "Together these used 51 vCPU-minutes."]}}